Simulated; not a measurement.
{"formula": "CuSO4·5H2O", "space_group": "P-1", "property": "relaxed structure and ground state", "method": {"name": "PBE+D3", "program": "dft", "in_general": "The crystal is relaxed with density functional theory in a plane-wave PAW code, using PBE+D3, with spin. That is PBE, a GGA functional, with the D3(BJ) correction for dispersion forces. DFT starts from a learned potential's guess (PET-MAD or PET-OMat) where that lies near the starting structure, and from the starting structure too where the guess goes far. A few collinear magnetic orders are tried wherever a moment survives, and the relaxation keeps the starting symmetry unless such an order lowers it. All this is at 0 K, for perfectly ordered crystals, without zero-point energy, spin–orbit coupling or a Hubbard U."}, "values": {"volume_Å3_per_atom": 8.65, "density_g_per_cm3": 2.28, "formation_energy_eV_per_atom": -1.076, "band_gap_eV": 0.97, "least_direct_gap_eV": 1.0, "magnetic_order": "ferromagnetic", "net_spin_moment_μB_per_formula_unit": 1.0, "largest_atomic_spin_moment_μB": 0.69}, "structure": {"cell": {"a": 5.964, "b": 6.004, "c": 10.866, "alpha": 77.79, "beta": 82.43, "gamma": 73.32}, "sites": [["Cu", "1a", 0, 0, 0], ["Cu", "1g", 0, 0.5, 0.5], ["H", "2i", 0.0609, 0.209, 0.7034], ["H", "2i", 0.1296, 0.3032, 0.0934], ["H", "2i", 0.1526, 0.6461, 0.8798], ["H", "2i", 0.2385, 0.7825, 0.5085], ["H", "2i", 0.2406, 0.6114, 0.644], ["H", "2i", 0.3194, 0.8789, 0.3095], ["H", "2i", 0.3171, 0.178, 0.627], ["H", "2i", 0.3515, 0.0839, 0.3706], ["H", "2i", 0.328, 0.1947, 0.8709], ["H", "2i", 0.4213, 0.9048, 0.8863], ["S", "2i", 0.391, 0.4944, 0.2176], ["O", "2i", 0.0133, 0.7275, 0.9303], ["O", "2i", 0.1423, 0.6963, 0.5733], ["O", "2i", 0.1444, 0.2105, 0.6189], ["O", "2i", 0.2243, 0.735, 0.1929], ["O", "2i", 0.2822, 0.0439, 0.891], ["O", "2i", 0.3455, 0.3742, 0.3493], ["O", "2i", 0.374, 0.3483, 0.125], ["O", "2i", 0.3873, 0.9086, 0.3805], ["O", "2i", 0.3616, 0.4769, 0.7972]], "relaxed_in": "PBE+D3", "starting_structure": "a calculated one from the Materials Project", "before_relaxation": {"space_group": "P-1", "cell": {"a": 5.971, "b": 6.057, "c": 10.837, "alpha": 77.61, "beta": 82.36, "gamma": 72.98}, "sites": [["Cu", "1a", 0, 0, 0], ["Cu", "1g", 0, 0.5, 0.5], ["H", "2i", 0.0646, 0.2029, 0.7028], ["H", "2i", 0.1204, 0.3038, 0.0991], ["H", "2i", 0.1644, 0.6391, 0.8808], ["H", "2i", 0.2358, 0.7827, 0.5094], ["H", "2i", 0.2543, 0.6005, 0.6419], ["H", "2i", 0.3062, 0.9056, 0.3048], ["H", "2i", 0.3226, 0.1673, 0.6273], ["H", "2i", 0.3368, 0.1042, 0.3695], ["H", "2i", 0.3431, 0.1832, 0.8766], ["H", "2i", 0.4307, 0.8949, 0.8927], ["S", "2i", 0.3771, 0.5081, 0.215], ["O", "2i", 0.0192, 0.7419, 0.9169], ["O", "2i", 0.1484, 0.6884, 0.5745], ["O", "2i", 0.1497, 0.2063, 0.6179], ["O", "2i", 0.2046, 0.7436, 0.1898], ["O", "2i", 0.2965, 0.0344, 0.9039], ["O", "2i", 0.3361, 0.3913, 0.3482], ["O", "2i", 0.3619, 0.3593, 0.1246], ["O", "2i", 0.3739, 0.93, 0.3772], ["O", "2i", 0.3785, 0.4588, 0.8023]]}}, "measured": ["Measured at an unlisted temperature: a = 5.986 Å, b = 6.141 Å, c = 10.736 Å, α = 77.33°, β = 82.27° and γ = 72.57° (Bacon and Titterton, Zeitschrift für Kristallographie, 1975; COD 9008253). The relaxed volume is 0.8% smaller. In the measured cell, the relaxed fractional coordinates put every atom within 0.20 Å of its measured place."], "notes_on_the_results": {"notes": ["Relaxed CuSO₄·5H₂O: space group P-1, 42 atoms in the primitive cell, 8.65 Å³ per atom, 2.28 g/cm³", "Neighbours: Cu1 and Cu2 have 6 O (4 at 1.92 to 1.98 and 2 at 2.50 to 2.61 Å). H1, H5, H6 and H9 have 1 O at 0.98 to 0.99 Å, and face 1 O at 1.77 to 1.90 Å (O–H···O 150 to 167°). H2, H3, H4, H7, H8 and H10 have 1 O at 1.00 Å, and face 1 O at 1.65 to 1.71 Å (O–H···O 169 to 177°). S has 4 O (2 at 1.49, 1 at 1.50 and 1 at 1.52 Å). O1, O2, O3 and O5 have 2 H at 0.98 to 1.00 Å (108 to 112° apart) and 1 Cu at 1.92 to 1.98 Å. O4 and O6 have 1 S at 1.49 Å and 1 Cu at 2.50 to 2.61 Å (S–O–Cu 127 to 135°). O7 and O9 have 1 S at 1.50 to 1.52 Å. O8 has 2 H at 0.99 and 1.00 Å (106° apart).", "The strongest bonds, judged by their lengths, form separate CuH₈S₂O₁₂, CuO₄H₈ and H₂O groups, and the shortest contact between those is H–O at 1.65 Å. Between atoms other than H it is Cu–O at 2.61 Å.", "DFT ends in this structure both from the starting structure and from a learned potential's guess.", "Formation energy: −1.076 eV per atom, from fcc Cu (space group Fm-3m), H₂ molecules, orthorhombic S₈ (space group Fddd) and O₂ molecules.", "Magnetism: undecided, since the lowest states are too close to rank with confidence. One has opposed spins and no net moment, and the results here are for another, which is ferromagnetic, with a net moment of 1.00 μB per formula unit (μ₀M = 0.064 T). The moments within atomic spheres, whose radii are about 0.4 of each atom's shortest bond and so grow with it, are Cu1 0.69, Cu2 0.68, O1 0.03, O2 0.03, O3 0.03 μB.", "No state is clearly lower than this one, of those found from 13 collinear starts. On the structure relaxed from parallel spins, rougher runs with fewer k-points give the states these energies in meV per Cu, by the share of pairs that are opposed: none of Cu1–Cu2 at 5.62 Å, all of Cu1–Cu1 at 5.96 Å and all at 6.00 Å, −0.8; half of Cu1–Cu2 at 5.62 Å, all of Cu1–Cu1 at 5.96 Å and all at 6.00 Å, −0.7; all of Cu1–Cu2 at 5.62 Å, all of Cu1–Cu1 at 5.96 Å and all at 6.00 Å, −0.7; parallel, 0. With the full k-points, and relaxed only where that promised a gain, the best other state lies 0.8 meV per Cu lower. That is within these runs' error, and here parallel spins are shown. In the rougher runs, an opposed order at 0.0 meV per Cu has a gap in PBE+D3 that is 0.05 eV wider than parallel spins'. The list leaves out further states, from −0.7 up.", "Band gap (PBE+D3): 0.97 eV, indirect, from the zone-boundary point k = (0, 0.5, 0.5) to the zone-boundary point k = (0.5, 0, 0.5). Both edges belong to the minority spin. The least direct gap within one spin is 1.00 eV, at the zone-boundary point k = (0.5, 0, 0). Here k is in the reciprocal axes of the conventional cell."]}, "run_times": {"this_calculation": ["The learned potential PET-MAD, first guess at the structure, which DFT may not use (42 atoms): 33 s on 4 vCPUs (AMD EPYC).", "PBE+D3 single point, 21 runs: from 4 s (42 atoms, 36 k-points, light settings) to 21 s (84 atoms, 18 k-points, spin-polarised, light settings) on 16 vCPUs, summing to 3.7 min.", "PBE+D3 relaxation, 5 runs (spin-polarised): from 10 s (42 atoms, 32 k-points, 6 steps) to 39 s (84 atoms, 60 k-points, 2 steps) on 16 vCPUs (AMD EPYC), summing to 1.9 min.", "PBE+D3 single point with band energies, 2 runs (42 atoms, 120 k-points, spin-polarised): 23 s (bands at 51 k-points) and 46 s (bands at 191 k-points) on 16 vCPUs (AMD EPYC).", "s-dftd3, D3 dispersion energies at several volumes (42 atoms): 1 s on 4 vCPUs (AMD EPYC).", "Together these used 1.8 vCPU-hours."]}}